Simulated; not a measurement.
{"formula": "Sc4MgZn", "space_group": "P4/mmm", "property": "altermagnetism and spin splitting", "method": {"name": "r²SCAN", "program": "dft", "known_error": "Its classing of a given order agreed with a second analysis for all 137 antiferromagnets in our tests, so it is as sure as the calculated order and structure."}, "notes": ["The remaining notes are on the crystal's structure and ground state.", "r²SCAN can give a metal moments that are too large, or that the real one lacks, and can choose the wrong order."], "caution": "The crystal's structure or ground state is in some doubt; see the notes after the results.", "values": {"is_altermagnet": false, "largest_spin_moment_within_a_sphere_μB": 0.43}, "structure": {"cell": {"a": 3.308, "c": 12.307}, "sites": [["Sc", "2g", 0, 0, 0.3614], ["Sc", "2h", 0.5, 0.5, 0.1794], ["Mg", "1a", 0, 0, 0], ["Zn", "1d", 0.5, 0.5, 0.5]], "relaxed_in": "r²SCAN", "starting_structure": "a calculated one from the Alexandria database"}, "ground_state": {"method": "r²SCAN", "program": "dft", "energy_above_hull_meV_per_atom": 26, "magnetic_order": "antiferromagnetic", "kind_of_order_is_decided_in_this_method": false}, "notes_on_the_results": {"notes": ["In the calculated order, spins are parallel out to 3.31 Å, and opposed in all of the Sc1–Sc1 pairs at 3.41 Å and in none of the Sc2–Sc2 pairs at 4.42 Å. An element's sites are numbered as they come in the structure. The real crystal's pattern can be another.", "It isn't an altermagnet, since a translation takes one spin's atoms to the other's, which makes the two spins' bands the same at every k-point. None of the orders that were searched is one.", "The remaining notes are on the crystal's structure and ground state.", "The magnetic order is undecided, since the lowest states are too close to rank with confidence."]}}